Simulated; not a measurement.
{"series": "Core levels after adsorption of EtSH on the close-packed faces of bare metals", "what_changes": "the metal", "about": "These values are gathered from the members' own records, and the series may have further members that aren't given here. A pair of members is compared in the methods that have both. The methods disagree on it if two put it in opposite orders, each by more than any stated margin, and it's otherwise too close to tell if one is within that margin. Signs are counted likewise. A percentage is null where the mean size is within the margin. Agreement between methods doesn't show that they're right.", "quantities": [{"quantity": "S 2p3/2 binding energy from the Fermi level, in eV", "methods_and_checks": ["Plane-wave PAW DFT in VASP 6.6.1, as the difference of total energies with and without a core hole, corrected on a surface for the hole's periodic images. Each functional takes the same structure, which r²SCAN+rVV10 in our DFT code relaxed, mostly from a learned potential's proposal. Each element's binding energies are tied to one measured line, so the functionals' agreement on their size shows little, and it's their changes between members that test them. The runs have a frozen core, and on our test molecules r²SCAN's 2p shifts of Al, Si, P and S were on average 6 to 7% larger than all-electron PySCF's, by up to 0.6 eV, and some metals' were off by as large a share or more. A small shift whose initial- and final-state parts nearly cancel can be off by a larger one. A member with unlike atoms of an element gives the sort that its note names. Unless the quantity names an element, that atom can be of another element from one member to the next, as the one that binds comes first. Outside metals each face has its own zero, its vacuum level, so a change of binding energy between faces includes that of their potentials, and spectra wouldn't show it as it stands. Members can differ in their site and coverage, and their own records have the known errors."], "members": [{"member": "bare Al(111)", "note": "2p3/2 of S in EtSH, bonded to H and C, and to Al of the surface; its sort is unchecked against measurements", "r²SCAN": 163.91, "RPBE": 163.84, "PBEsol": 163.84}, {"member": "bare Co(0001)", "note": "2p3/2 of S in EtSH, bonded to H and C, and to 2 Co of the surface; its sort is unchecked against measurements", "r²SCAN": 163.87, "RPBE": 163.82, "PBEsol": 163.81}, {"member": "bare Cu(111)", "note": "2p3/2 of S in EtSH, bonded to H and C, and to Cu of the surface; its sort is unchecked against measurements", "r²SCAN": 163.61, "RPBE": 163.6, "PBEsol": 163.54}, {"member": "bare Mo(110)", "note": "2p3/2 of S in EtSH, bonded to H and C, and to 2 Mo of the surface; its sort is unchecked against measurements", "r²SCAN": 164.02, "RPBE": 164.0, "PBEsol": 164.0}, {"member": "bare Ru(0001)", "note": "2p3/2 of S in EtSH, bonded to H and C, and to 2 Ru of the surface; its sort is unchecked against measurements", "r²SCAN": 164.06, "RPBE": 164.03, "PBEsol": 164.03}, {"member": "bare Rh(111)", "note": "2p3/2 of S in EtSH, bonded to H and C, and to 2 Rh of the surface; its sort is unchecked against measurements", "r²SCAN": 164.06, "RPBE": 164.03, "PBEsol": 164.01}, {"member": "bare Pd(111)", "note": "2p3/2 of S in EtSH, bonded to H and C, and to 2 Pd of the surface; its sort is unchecked against measurements", "r²SCAN": 163.68, "RPBE": 163.65, "PBEsol": 163.64}, {"member": "bare Ta(110)", "note": "2p3/2 of S in EtSH, bonded to H and C, and to 2 Ta of the surface; its sort is unchecked against measurements", "r²SCAN": 163.78, "RPBE": 163.78, "PBEsol": 163.79}, {"member": "bare W(110)", "note": "2p3/2 of S in EtSH, bonded to H and C, and to 2 W of the surface; its sort is unchecked against measurements", "r²SCAN": 164.11, "RPBE": 164.09, "PBEsol": 164.09}, {"member": "bare Ir(111)", "note": "2p3/2 of S in EtSH, bonded to H and C, and to Ir of the surface; its sort is unchecked against measurements", "r²SCAN": 163.56, "RPBE": 163.57, "PBEsol": 163.53}, {"member": "bare Pt(111)", "note": "2p3/2 of S in EtSH, bonded to H and C, and to Pt of the surface; its sort is unchecked against measurements", "r²SCAN": 163.48, "RPBE": 163.49, "PBEsol": 163.43}], "agreement": {"margin": 0.1, "all methods": {"on_each_member's_sign": {"agree": 11, "disagree": 0}, "on_each_pair's_order": {"agree": 41, "disagree": 0, "too_close_to_tell": 14}}, "RPBE against r²SCAN": {"on_each_member's_sign": {"agree": 11, "disagree": 0}, "on_each_pair's_order": {"agree": 41, "disagree": 0, "too_close_to_tell": 14}, "mean_difference": -0.0218, "mean_absolute_difference_as_percent_of_the_mean_size": 0.0, "mean_absolute_difference_in_changes_between_members_as_percent_of_their_mean_size": 10.7}, "PBEsol against r²SCAN": {"on_each_member's_sign": {"agree": 11, "disagree": 0}, "on_each_pair's_order": {"agree": 42, "disagree": 0, "too_close_to_tell": 13}, "mean_difference": -0.0391, "mean_absolute_difference_as_percent_of_the_mean_size": 0.0, "mean_absolute_difference_in_changes_between_members_as_percent_of_their_mean_size": 10.7}}}, {"quantity": "shift from free EtSH's S bonded to H and C, in eV", "methods_and_checks": ["Plane-wave PAW DFT in VASP 6.6.1, as the difference of total energies with and without a core hole, corrected on a surface for the hole's periodic images. Each functional takes the same structure, which r²SCAN+rVV10 in our DFT code relaxed, mostly from a learned potential's proposal. Each element's binding energies are tied to one measured line, so the functionals' agreement on their size shows little, and it's their changes between members that test them. The runs have a frozen core, and on our test molecules r²SCAN's 2p shifts of Al, Si, P and S were on average 6 to 7% larger than all-electron PySCF's, by up to 0.6 eV, and some metals' were off by as large a share or more. A small shift whose initial- and final-state parts nearly cancel can be off by a larger one. A member with unlike atoms of an element gives the sort that its note names. Unless the quantity names an element, that atom can be of another element from one member to the next, as the one that binds comes first. Outside metals each face has its own zero, its vacuum level, so a change of binding energy between faces includes that of their potentials, and spectra wouldn't show it as it stands. Members can differ in their site and coverage, and their own records have the known errors."], "members": [{"member": "bare Al(111)", "note": "2p3/2 of S in EtSH, bonded to H and C, and to Al of the surface; counted from free EtSH's S bonded to H and C; its sort is unchecked against measurements", "r²SCAN": -1.19, "RPBE": -1.35, "PBEsol": -1.28}, {"member": "bare Co(0001)", "note": "2p3/2 of S in EtSH, bonded to H and C, and to 2 Co of the surface; counted from free EtSH's S bonded to H and C; its sort is unchecked against measurements", "r²SCAN": -0.29, "RPBE": -0.56, "PBEsol": -0.3}, {"member": "bare Cu(111)", "note": "2p3/2 of S in EtSH, bonded to H and C, and to Cu of the surface; counted from free EtSH's S bonded to H and C; its sort is unchecked against measurements", "r²SCAN": -0.71, "RPBE": -0.95, "PBEsol": -0.75}, {"member": "bare Mo(110)", "note": "2p3/2 of S in EtSH, bonded to H and C, and to 2 Mo of the surface; counted from free EtSH's S bonded to H and C; its sort is unchecked against measurements", "r²SCAN": -0.51, "RPBE": -0.71, "PBEsol": -0.48}, {"member": "bare Ru(0001)", "note": "2p3/2 of S in EtSH, bonded to H and C, and to 2 Ru of the surface; counted from free EtSH's S bonded to H and C; its sort is unchecked against measurements", "r²SCAN": -0.06, "RPBE": -0.26, "PBEsol": -0.02}, {"member": "bare Rh(111)", "note": "2p3/2 of S in EtSH, bonded to H and C, and to 2 Rh of the surface; counted from free EtSH's S bonded to H and C; its sort is unchecked against measurements", "r²SCAN": 0.02, "RPBE": -0.16, "PBEsol": 0.08}, {"member": "bare Pd(111)", "note": "2p3/2 of S in EtSH, bonded to H and C, and to 2 Pd of the surface; counted from free EtSH's S bonded to H and C; its sort is unchecked against measurements", "r²SCAN": -0.22, "RPBE": -0.43, "PBEsol": -0.18}, {"member": "bare Ta(110)", "note": "2p3/2 of S in EtSH, bonded to H and C, and to 2 Ta of the surface; counted from free EtSH's S bonded to H and C; its sort is unchecked against measurements", "r²SCAN": -0.5, "RPBE": -0.72, "PBEsol": -0.55}, {"member": "bare W(110)", "note": "2p3/2 of S in EtSH, bonded to H and C, and to 2 W of the surface; counted from free EtSH's S bonded to H and C; its sort is unchecked against measurements", "r²SCAN": -0.15, "RPBE": -0.39, "PBEsol": -0.21}, {"member": "bare Ir(111)", "note": "2p3/2 of S in EtSH, bonded to H and C, and to Ir of the surface; counted from free EtSH's S bonded to H and C; its sort is unchecked against measurements", "r²SCAN": -0.05, "RPBE": -0.23, "PBEsol": -0.05}, {"member": "bare Pt(111)", "note": "2p3/2 of S in EtSH, bonded to H and C, and to Pt of the surface; counted from free EtSH's S bonded to H and C; its sort is unchecked against measurements", "r²SCAN": 0.1, "RPBE": -0.14, "PBEsol": 0.05}], "agreement": {"margin": 0.1, "all methods": {"on_each_member's_sign": {"agree": 7, "disagree": 0, "too_close_to_tell": 4}, "on_each_pair's_order": {"agree": 43, "disagree": 0, "too_close_to_tell": 12}}, "RPBE against r²SCAN": {"on_each_member's_sign": {"agree": 7, "disagree": 0, "too_close_to_tell": 4}, "on_each_pair's_order": {"agree": 45, "disagree": 0, "too_close_to_tell": 10}, "mean_difference": -0.213, "mean_absolute_difference_as_percent_of_the_mean_size": 61.6, "mean_absolute_difference_in_changes_between_members_as_percent_of_their_mean_size": 9.1}, "PBEsol against r²SCAN": {"on_each_member's_sign": {"agree": 7, "disagree": 0, "too_close_to_tell": 4}, "on_each_pair's_order": {"agree": 43, "disagree": 0, "too_close_to_tell": 12}, "mean_difference": -0.0118, "mean_absolute_difference_as_percent_of_the_mean_size": 12.4, "mean_absolute_difference_in_changes_between_members_as_percent_of_their_mean_size": 13.8}}}, {"quantity": "C 1s binding energy from the Fermi level, in eV", "methods_and_checks": ["Plane-wave PAW DFT in VASP 6.6.1, as the difference of total energies with and without a core hole, corrected on a surface for the hole's periodic images. Each functional takes the same structure, which r²SCAN+rVV10 in our DFT code relaxed, mostly from a learned potential's proposal. Each element's binding energies are tied to one measured line, so the functionals' agreement on their size shows little, and it's their changes between members that test them. The runs have a frozen core, and on our test molecules r²SCAN's 2p shifts of Al, Si, P and S were on average 6 to 7% larger than all-electron PySCF's, by up to 0.6 eV, and some metals' were off by as large a share or more. A small shift whose initial- and final-state parts nearly cancel can be off by a larger one. A member with unlike atoms of an element gives the sort that its note names. Unless the quantity names an element, that atom can be of another element from one member to the next, as the one that binds comes first. Outside metals each face has its own zero, its vacuum level, so a change of binding energy between faces includes that of their potentials, and spectra wouldn't show it as it stands. Members can differ in their site and coverage, and their own records have the known errors."], "members": [{"member": "bare Al(111)", "note": "1s of C in EtSH, bonded to 2 H, C and S; its sort is unchecked against measurements", "r²SCAN": 285.9, "RPBE": 285.81, "PBEsol": 285.82}, {"member": "bare Co(0001)", "note": "1s of C in EtSH, bonded to 2 H, C and S; its sort is unchecked against measurements", "r²SCAN": 285.15, "RPBE": 285.09, "PBEsol": 285.09}, {"member": "bare Cu(111)", "note": "1s of C in EtSH, bonded to 2 H, C and S; its sort is unchecked against measurements", "r²SCAN": 285.44, "RPBE": 285.41, "PBEsol": 285.37}, {"member": "bare Mo(110)", "note": "1s of C in EtSH, bonded to 2 H, C and S; its sort is unchecked against measurements", "r²SCAN": 285.17, "RPBE": 285.14, "PBEsol": 285.14}, {"member": "bare Ru(0001)", "note": "1s of C in EtSH, bonded to 2 H, C and S; its sort is unchecked against measurements", "r²SCAN": 285.02, "RPBE": 284.99, "PBEsol": 284.98}, {"member": "bare Rh(111)", "note": "1s of C in EtSH, bonded to 2 H, C and S; its sort is unchecked against measurements", "r²SCAN": 285.04, "RPBE": 285.0, "PBEsol": 284.97}, {"member": "bare Pd(111)", "note": "1s of C in EtSH, bonded to 2 H, C and S; its sort is unchecked against measurements", "r²SCAN": 284.98, "RPBE": 284.93, "PBEsol": 284.91}, {"member": "bare Ta(110)", "note": "1s of C in EtSH, bonded to 2 H, C and S; its sort is unchecked against measurements", "r²SCAN": 284.89, "RPBE": 284.9, "PBEsol": 284.92}, {"member": "bare W(110)", "note": "1s of C in EtSH, bonded to 2 H, C and S; its sort is unchecked against measurements", "r²SCAN": 285.09, "RPBE": 285.07, "PBEsol": 285.08}, {"member": "bare Ir(111)", "note": "1s of C in EtSH, bonded to 2 H, C and S; its sort is unchecked against measurements", "r²SCAN": 284.9, "RPBE": 284.9, "PBEsol": 284.87}, {"member": "bare Pt(111)", "note": "1s of C in EtSH, bonded to 2 H, C and S; its sort is unchecked against measurements", "r²SCAN": 284.89, "RPBE": 284.88, "PBEsol": 284.84}], "agreement": {"margin": 0.1, "all methods": {"on_each_member's_sign": {"agree": 11, "disagree": 0}, "on_each_pair's_order": {"agree": 35, "disagree": 0, "too_close_to_tell": 20}}, "RPBE against r²SCAN": {"on_each_member's_sign": {"agree": 11, "disagree": 0}, "on_each_pair's_order": {"agree": 35, "disagree": 0, "too_close_to_tell": 20}, "mean_difference": -0.0318, "mean_absolute_difference_as_percent_of_the_mean_size": 0.0, "mean_absolute_difference_in_changes_between_members_as_percent_of_their_mean_size": 10.6}, "PBEsol against r²SCAN": {"on_each_member's_sign": {"agree": 11, "disagree": 0}, "on_each_pair's_order": {"agree": 38, "disagree": 0, "too_close_to_tell": 17}, "mean_difference": -0.0436, "mean_absolute_difference_as_percent_of_the_mean_size": 0.0, "mean_absolute_difference_in_changes_between_members_as_percent_of_their_mean_size": 11.9}}}, {"quantity": "shift from free EtSH's C bonded to 2 H, C and S, in eV", "methods_and_checks": ["Plane-wave PAW DFT in VASP 6.6.1, as the difference of total energies with and without a core hole, corrected on a surface for the hole's periodic images. Each functional takes the same structure, which r²SCAN+rVV10 in our DFT code relaxed, mostly from a learned potential's proposal. Each element's binding energies are tied to one measured line, so the functionals' agreement on their size shows little, and it's their changes between members that test them. The runs have a frozen core, and on our test molecules r²SCAN's 2p shifts of Al, Si, P and S were on average 6 to 7% larger than all-electron PySCF's, by up to 0.6 eV, and some metals' were off by as large a share or more. A small shift whose initial- and final-state parts nearly cancel can be off by a larger one. A member with unlike atoms of an element gives the sort that its note names. Unless the quantity names an element, that atom can be of another element from one member to the next, as the one that binds comes first. Outside metals each face has its own zero, its vacuum level, so a change of binding energy between faces includes that of their potentials, and spectra wouldn't show it as it stands. Members can differ in their site and coverage, and their own records have the known errors."], "members": [{"member": "bare Al(111)", "note": "1s of C in EtSH, bonded to 2 H, C and S; counted from free EtSH's C bonded to 2 H, C and S; its sort is unchecked against measurements", "r²SCAN": -1.58, "RPBE": -1.7, "PBEsol": -1.66}, {"member": "bare Co(0001)", "note": "1s of C in EtSH, bonded to 2 H, C and S; counted from free EtSH's C bonded to 2 H, C and S; its sort is unchecked against measurements", "r²SCAN": -1.37, "RPBE": -1.6, "PBEsol": -1.39}, {"member": "bare Cu(111)", "note": "1s of C in EtSH, bonded to 2 H, C and S; counted from free EtSH's C bonded to 2 H, C and S; its sort is unchecked against measurements", "r²SCAN": -1.24, "RPBE": -1.45, "PBEsol": -1.29}, {"member": "bare Mo(110)", "note": "1s of C in EtSH, bonded to 2 H, C and S; counted from free EtSH's C bonded to 2 H, C and S; its sort is unchecked against measurements", "r²SCAN": -1.73, "RPBE": -1.88, "PBEsol": -1.7}, {"member": "bare Ru(0001)", "note": "1s of C in EtSH, bonded to 2 H, C and S; counted from free EtSH's C bonded to 2 H, C and S; its sort is unchecked against measurements", "r²SCAN": -1.47, "RPBE": -1.61, "PBEsol": -1.43}, {"member": "bare Rh(111)", "note": "1s of C in EtSH, bonded to 2 H, C and S; counted from free EtSH's C bonded to 2 H, C and S; its sort is unchecked against measurements", "r²SCAN": -1.37, "RPBE": -1.5, "PBEsol": -1.33}, {"member": "bare Pd(111)", "note": "1s of C in EtSH, bonded to 2 H, C and S; counted from free EtSH's C bonded to 2 H, C and S; its sort is unchecked against measurements", "r²SCAN": -1.28, "RPBE": -1.46, "PBEsol": -1.27}, {"member": "bare Ta(110)", "note": "1s of C in EtSH, bonded to 2 H, C and S; counted from free EtSH's C bonded to 2 H, C and S; its sort is unchecked against measurements", "r²SCAN": -1.76, "RPBE": -1.91, "PBEsol": -1.78}, {"member": "bare W(110)", "note": "1s of C in EtSH, bonded to 2 H, C and S; counted from free EtSH's C bonded to 2 H, C and S; its sort is unchecked against measurements", "r²SCAN": -1.53, "RPBE": -1.72, "PBEsol": -1.59}, {"member": "bare Ir(111)", "note": "1s of C in EtSH, bonded to 2 H, C and S; counted from free EtSH's C bonded to 2 H, C and S; its sort is unchecked against measurements", "r²SCAN": -1.08, "RPBE": -1.22, "PBEsol": -1.07}, {"member": "bare Pt(111)", "note": "1s of C in EtSH, bonded to 2 H, C and S; counted from free EtSH's C bonded to 2 H, C and S; its sort is unchecked against measurements", "r²SCAN": -0.86, "RPBE": -1.05, "PBEsol": -0.91}], "agreement": {"margin": 0.1, "all methods": {"on_each_member's_sign": {"agree": 11, "disagree": 0}, "on_each_pair's_order": {"agree": 41, "disagree": 0, "too_close_to_tell": 14}}, "RPBE against r²SCAN": {"on_each_member's_sign": {"agree": 11, "disagree": 0}, "on_each_pair's_order": {"agree": 43, "disagree": 0, "too_close_to_tell": 12}, "mean_difference": -0.166, "mean_absolute_difference_as_percent_of_the_mean_size": 12.0, "mean_absolute_difference_in_changes_between_members_as_percent_of_their_mean_size": 13.2}, "PBEsol against r²SCAN": {"on_each_member's_sign": {"agree": 11, "disagree": 0}, "on_each_pair's_order": {"agree": 43, "disagree": 0, "too_close_to_tell": 12}, "mean_difference": -0.0136, "mean_absolute_difference_as_percent_of_the_mean_size": 2.7, "mean_absolute_difference_in_changes_between_members_as_percent_of_their_mean_size": 15.9}}}, {"quantity": "shift from free EtSH's C bonded to 3 H and C, in eV", "methods_and_checks": ["Plane-wave PAW DFT in VASP 6.6.1, as the difference of total energies with and without a core hole, corrected on a surface for the hole's periodic images. Each functional takes the same structure, which r²SCAN+rVV10 in our DFT code relaxed, mostly from a learned potential's proposal. Each element's binding energies are tied to one measured line, so the functionals' agreement on their size shows little, and it's their changes between members that test them. The runs have a frozen core, and on our test molecules r²SCAN's 2p shifts of Al, Si, P and S were on average 6 to 7% larger than all-electron PySCF's, by up to 0.6 eV, and some metals' were off by as large a share or more. A small shift whose initial- and final-state parts nearly cancel can be off by a larger one. A member with unlike atoms of an element gives the sort that its note names. Unless the quantity names an element, that atom can be of another element from one member to the next, as the one that binds comes first. Outside metals each face has its own zero, its vacuum level, so a change of binding energy between faces includes that of their potentials, and spectra wouldn't show it as it stands. Members can differ in their site and coverage, and their own records have the known errors."], "members": [{"member": "bare Al(111)", "note": "1s of C in EtSH, bonded to 3 H and C; counted from free EtSH's C bonded to 3 H and C; its own record has a doubt; its sort is unchecked against measurements. With a hole in every cell the work function is under 2 eV, so the species probably draws too many electrons.", "r²SCAN": -1.07, "RPBE": -1.17, "PBEsol": -1.15}, {"member": "bare Co(0001)", "note": "1s of C in EtSH, bonded to 3 H and C; counted from free EtSH's C bonded to 3 H and C; its own record has a doubt; its sort is unchecked against measurements. With a hole in every cell the work function is under 2 eV, so the species probably draws too many electrons.", "r²SCAN": -0.51, "RPBE": -0.73, "PBEsol": -0.59}, {"member": "bare Cu(111)", "note": "1s of C in EtSH, bonded to 3 H and C; counted from free EtSH's C bonded to 3 H and C; its own record has a doubt; its sort is unchecked against measurements. With a hole in every cell the work function is under 2 eV, so the species probably draws too many electrons.", "r²SCAN": -0.92, "RPBE": -1.09, "PBEsol": -0.97}, {"member": "bare Mo(110)", "note": "1s of C in EtSH, bonded to 3 H and C; counted from free EtSH's C bonded to 3 H and C; its own record has a doubt; its sort is unchecked against measurements. With a hole in every cell the work function is under 2 eV, so the species probably draws too many electrons.", "r²SCAN": -0.9, "RPBE": -1.02, "PBEsol": -0.9}, {"member": "bare Ru(0001)", "note": "1s of C in EtSH, bonded to 3 H and C; counted from free EtSH's C bonded to 3 H and C; its sort is unchecked against measurements", "r²SCAN": -0.68, "RPBE": -0.81, "PBEsol": -0.68}, {"member": "bare Rh(111)", "note": "1s of C in EtSH, bonded to 3 H and C; counted from free EtSH's C bonded to 3 H and C; its own record has a doubt; its sort is unchecked against measurements. With a hole in every cell the work function is under 2 eV, so the species probably draws too many electrons.", "r²SCAN": -0.65, "RPBE": -0.78, "PBEsol": -0.66}, {"member": "bare Pd(111)", "note": "1s of C in EtSH, bonded to 3 H and C; counted from free EtSH's C bonded to 3 H and C; its sort is unchecked against measurements", "r²SCAN": -0.88, "RPBE": -1.06, "PBEsol": -0.92}, {"member": "bare Ta(110)", "note": "1s of C in EtSH, bonded to 3 H and C; counted from free EtSH's C bonded to 3 H and C; its own record has a doubt; its sort is unchecked against measurements", "r²SCAN": -0.84, "RPBE": -0.99, "PBEsol": -0.89}, {"member": "bare W(110)", "note": "1s of C in EtSH, bonded to 3 H and C; counted from free EtSH's C bonded to 3 H and C; its own record has a doubt; its sort is unchecked against measurements", "r²SCAN": -0.68, "RPBE": -0.83, "PBEsol": -0.76}, {"member": "bare Ir(111)", "note": "1s of C in EtSH, bonded to 3 H and C; counted from free EtSH's C bonded to 3 H and C; its sort is unchecked against measurements", "r²SCAN": -0.86, "RPBE": -0.97, "PBEsol": -0.86}, {"member": "bare Pt(111)", "note": "1s of C in EtSH, bonded to 3 H and C; counted from free EtSH's C bonded to 3 H and C; its sort is unchecked against measurements", "r²SCAN": -0.74, "RPBE": -0.9, "PBEsol": -0.79}], "agreement": {"margin": 0.1, "all methods": {"on_each_member's_sign": {"agree": 11, "disagree": 0}, "on_each_pair's_order": {"agree": 32, "disagree": 0, "too_close_to_tell": 23}}, "RPBE against r²SCAN": {"on_each_member's_sign": {"agree": 11, "disagree": 0}, "on_each_pair's_order": {"agree": 33, "disagree": 0, "too_close_to_tell": 22}, "mean_difference": -0.147, "mean_absolute_difference_as_percent_of_the_mean_size": 18.6, "mean_absolute_difference_in_changes_between_members_as_percent_of_their_mean_size": 21.9}, "PBEsol against r²SCAN": {"on_each_member's_sign": {"agree": 11, "disagree": 0}, "on_each_pair's_order": {"agree": 34, "disagree": 0, "too_close_to_tell": 21}, "mean_difference": -0.04, "mean_absolute_difference_as_percent_of_the_mean_size": 5.0, "mean_absolute_difference_in_changes_between_members_as_percent_of_their_mean_size": 20.8}}}, {"quantity": "shift from the substrate's own line, of a surface atom that the species has changed, in eV", "methods_and_checks": ["Plane-wave PAW DFT in VASP 6.6.1, as the difference of total energies with and without a core hole, corrected on a surface for the hole's periodic images. Each functional takes the same structure, which r²SCAN+rVV10 in our DFT code relaxed, mostly from a learned potential's proposal. Each element's binding energies are tied to one measured line, so the functionals' agreement on their size shows little, and it's their changes between members that test them. The runs have a frozen core, and on our test molecules r²SCAN's 2p shifts of Al, Si, P and S were on average 6 to 7% larger than all-electron PySCF's, by up to 0.6 eV, and some metals' were off by as large a share or more. A small shift whose initial- and final-state parts nearly cancel can be off by a larger one. A member with unlike atoms of an element gives the sort that its note names. Unless the quantity names an element, that atom can be of another element from one member to the next, as the one that binds comes first. Outside metals each face has its own zero, its vacuum level, so a change of binding energy between faces includes that of their potentials, and spectra wouldn't show it as it stands. Members can differ in their site and coverage, and their own records have the known errors."], "members": [{"member": "bare Al(111)", "note": "2p3/2 of surface Al bonded to 9 Al, and to S of the species; its sort is unchecked against measurements", "r²SCAN": 0.32, "RPBE": 0.34, "PBEsol": 0.34}, {"member": "bare Co(0001)", "note": "2p3/2 of surface Co bonded to 9 Co, and to S of the species; its own record has a doubt; its sort is unchecked against measurements", "r²SCAN": -0.06, "RPBE": -0.09, "PBEsol": -0.11}, {"member": "bare Cu(111)", "note": "2p3/2 of surface Cu bonded to 9 Cu, and to S of the species; its sort is unchecked against measurements", "r²SCAN": -0.01, "RPBE": -0.01, "PBEsol": -0.01}, {"member": "bare Mo(110)", "note": "3d5/2 of surface Mo bonded to 10 Mo, and to S of the species; its sort is unchecked against measurements", "r²SCAN": -0.17, "RPBE": -0.19, "PBEsol": -0.19}, {"member": "bare Ru(0001)", "note": "3d5/2 of surface Ru bonded to 9 Ru, and to S of the species; its sort is unchecked against measurements", "r²SCAN": -0.24, "RPBE": -0.23, "PBEsol": -0.22}, {"member": "bare Rh(111)", "note": "3d5/2 of surface Rh bonded to 9 Rh, and to S of the species; its sort is unchecked against measurements", "r²SCAN": -0.12, "RPBE": -0.14, "PBEsol": -0.15}, {"member": "bare Pd(111)", "note": "3d5/2 of surface Pd bonded to 9 Pd, and to S of the species; its sort is unchecked against measurements", "r²SCAN": 0.29, "RPBE": 0.24, "PBEsol": 0.23}, {"member": "bare Ta(110)", "note": "4f7/2 of surface Ta bonded to 10 Ta, and to S of the species; its sort is unchecked against measurements", "r²SCAN": 0.38, "RPBE": 0.36, "PBEsol": 0.37}, {"member": "bare W(110)", "note": "4f7/2 of surface W bonded to 10 W, and to S of the species; its sort is unchecked against measurements", "r²SCAN": -0.2, "RPBE": -0.19, "PBEsol": -0.18}, {"member": "bare Ir(111)", "note": "4f7/2 of surface Ir bonded to 9 Ir, and to S of the species; its sort is unchecked against measurements", "r²SCAN": -0.12, "RPBE": -0.13, "PBEsol": -0.14}, {"member": "bare Pt(111)", "note": "4f7/2 of surface Pt bonded to 9 Pt, and to S of the species; its sort is unchecked against measurements", "r²SCAN": 0.52, "RPBE": 0.44, "PBEsol": 0.42}], "agreement": {"margin": 0.1, "all methods": {"on_each_member's_sign": {"agree": 9, "disagree": 0, "too_close_to_tell": 2}, "on_each_pair's_order": {"agree": 35, "disagree": 0, "too_close_to_tell": 20}}, "RPBE against r²SCAN": {"on_each_member's_sign": {"agree": 9, "disagree": 0, "too_close_to_tell": 2}, "on_each_pair's_order": {"agree": 35, "disagree": 0, "too_close_to_tell": 20}, "mean_difference": -0.0173, "mean_absolute_difference_as_percent_of_the_mean_size": 11.1, "mean_absolute_difference_in_changes_between_members_as_percent_of_their_mean_size": 10.7}, "PBEsol against r²SCAN": {"on_each_member's_sign": {"agree": 9, "disagree": 0, "too_close_to_tell": 2}, "on_each_pair's_order": {"agree": 35, "disagree": 0, "too_close_to_tell": 20}, "mean_difference": -0.0209, "mean_absolute_difference_as_percent_of_the_mean_size": 14.4, "mean_absolute_difference_in_changes_between_members_as_percent_of_their_mean_size": 14.1}}}]}